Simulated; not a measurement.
{"formula": "CdZn4Se5", "space_group": "R3m", "property": "point defect", "of": {"defect": "Cd on Zn's site", "site": ["Zn", "3a", 0, 0, 0.4018]}, "method": {"name": "r²SCAN supercell at one k-point, searched from several starting structures in PBEsol, corrected for its size, and set against HSE06's band edges", "program": "VASP 6.6.1, with our DFT code for the band edges and the permittivity, and pydefect 0.10.1 for the correction"}, "notes": ["An electron that might trap itself beside it wasn't sought. Only the nearest neighbours are listed, so longer bonds may be left out.", "The remaining notes are on the crystal's structure and ground state.", "The gap in r²SCAN is typically 20 to 30% too narrow, by our tests."], "caution": "The crystal's structure or ground state is in some doubt; see the notes after the results.", "values": {"host_band_gap_eV": 1.91, "stable_charges": [0], "transition_levels": [], "formation_energy_with_fermi_level_at_valence_band_top_eV": {"0": 0.05}, "formation_energy_with_fermi_level_in_mid_gap_eV": 0.05, "growth_for_these_energies": {"favours_the_defect": "most", "chemical_potentials_from_elements_at_0_K_eV": {"Cd": 0.0, "Zn": -0.17}, "in_equilibrium_with": ["the phases into which the crystal would decompose, in its place", "solid CdSe from the Materials Project", "solid ZnSe from the Materials Project"]}}, "structure": {"cell": {"a": 4.061, "c": 50.14}, "sites": [["Cd", "3a", 0, 0, 0], ["Zn", "3a", 0, 0, 0.1979], ["Zn", "3a", 0, 0, 0.4018], ["Zn", "3a", 0, 0, 0.5958], ["Zn", "3a", 0, 0, 0.7998], ["Se", "3a", 0, 0, 0.0526], ["Se", "3a", 0, 0, 0.2468], ["Se", "3a", 0, 0, 0.4507], ["Se", "3a", 0, 0, 0.6445], ["Se", "3a", 0, 0, 0.8487]], "relaxed_in": "r²SCAN", "starting_structure": "a calculated one from the Alexandria database"}, "ground_state": {"method": "r²SCAN", "program": "our DFT code", "energy_above_hull_meV_per_atom": 17, "magnetic_order": "none"}, "notes_on_the_results": {"notes": ["Charges from +2 to −2 were calculated, in a supercell of 70 atoms whose images lie 10.7 Å apart. There, at one mean-value k-point, away from Γ, VASP relaxed 17 defect structures with PBEsol, and then, with r²SCAN, the best at each charge that the defect held. A relaxation stops, often at its first step in the second functional, once it is predicted to gain under 4 meV more in the first or 8 meV in the second, and that gain is counted. One that runs out of steps may have up to 50 meV left. The size correction (after Kumagai and Oba) uses a static permittivity of 9.6 to 9.8 by axis. Of three sites it is on the one that is lowest at a charge of 0, by 0.01 and 0.01 eV in PBEsol. Its other charges were started only there, and on another site its levels may differ. Of the four sites that Zn has, only three were calculated.", "Aligned by the mean electrostatic potential, HSE06's valence-band top lies 0.30 eV below r²SCAN's, and its conduction-band bottom 0.22 eV above r²SCAN's, whose gap is 1.39 eV with the supercell's settings. Unless it is said below, a deep level stays put while those edges move, so its depth changes by that edge's shift.", "The defect is neutral at every Fermi level, with no level in the gap.", "At a charge of 0, it has 4 Se at 2.62 Å, where Zn had 4 Se at 2.47 Å.", "These energies put the crystal 17 meV per atom above its competing phases of other formulas, which is within the functional's error, so it is taken as level with them, which narrows the chemical potentials' range or fixes them.", "The remaining notes are on the crystal's structure and ground state.", "Another structure of this formula, one from the Materials Project in space group I-4m2, lies 8 meV per atom below the crystal."], "on_the_method": {"known_error": "This sort of defect wasn't checked systematically, but donors' levels deeper than 0.1 eV were 0.4 eV from measured ones on average, and anion vacancies' 0.6 eV; formation energies were 0.5 eV off for Schottky and Frenkel pairs, nearly all in halides, and a like calculation of neutral oxygen vacancies was 0.8 eV off."}}, "run_times": {"this_property": ["Our DFT code, r²SCAN single point (10 atoms, 49 k-points): 9 s on 4 vCPUs (AMD EPYC).", "Our DFT code, HSE06 single point (10 atoms, 100 k-points): 84 s on 16 vCPUs (AMD EPYC).", "Our DFT code, r²SCAN single point with band energies (10 atoms, 100 k-points, bands at 4 k-points): 11 s on 4 vCPUs (AMD EPYC).", "Our DFT code, r²SCAN DFPT Γ-point phonons, permittivity and Born charges with their ground state (10 atoms, 121 k-points, further k-points of its own for the field's response): 79 s on 16 vCPUs (AMD EPYC).", "pydefect, finite-size charge corrections, 13 runs: 2 to 3 s each on 4 vCPUs (AMD EPYC), summing to 31 s.", "Its runs, timed or not, include those on the perfect crystal, and any on an element, but not those behind its hull of competing phases."]}}